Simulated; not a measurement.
{"property": "adsorption energy", "adsorbate": "CCTBA", "adsorbate_name": "dicobalt hexacarbonyl tert-butylacetylene", "adsorbate_formula": "C12H10Co2O6", "surface": "bare NiSi(010), in the setting Pnma, whose b is the shortest axis", "series": ["Adsorption of CCTBA on bare silicides and aluminides, changing the compound"], "definition": "The energy of the slab with one adsorbate, less those of the relaxed clean slab and the free adsorbate, so that a negative one means binding. It has no zero-point, thermal or spin–orbit term.", "method": "Plane-wave PAW DFT, with a dipole correction and Gaussian smearing of 0.2 eV, extrapolated to none. r²SCAN+rVV10 relaxed the slabs at a cutoff of 570 eV with a shifted 2×2 mesh. rev-vdW-DF2 and vdW-DF2 each relaxed the lowest structure and its references again, with no search of its own (so a looser form may be lower in it) and with the slab scaled to its own lattice, at 510 eV (570 for vdW-DF2). The free adsorbate is in a box, at Γ with 0.01 eV of smearing, relaxed from a conformer that the learned potential OrbMol chose. The DFT code's cutoffs are the middle of a smooth edge, and its single points have its search for lower electronic states. The slab's runs have no spin, and that with the adsorbate was tested for a magnetic state.", "slab": "The slab was cut from the bulk crystal, with 5 atomic layers. The lowest 2 are held at the bulk's places. Its pattern was then repeated in a wider cell. Its cell has 80 Ni and 80 Si, and one adsorbate on one side, which is 0.44 per nm².", "search": "The learned potential PET-MAD with D3 and another learned potential proposed poses from 240 starts and 64 further moves. DFT took a few steps in 14 trials, and went on to relax 2. The search was for the whole molecule, and didn't look for its reactions, whose products may lie much lower. A further search with PET-MAD, from 80 more starts, let the molecule's ligands slip on its metal, and DFT's trials include its best whole poses. Starts were put in contact, so a barrier may lie between the gas and a structure here.", "known_errors": "This sort of face wasn't checked against measurements. On others r²SCAN+rVV10 mostly bound small adsorbates too strongly, with mean errors of 23% for atoms, radicals and CO on bare metals, 31% for other molecules there and 41% on bare conducting compounds. Against the RPA on its own structures, on Cu, Ru, Mo and TiN, r²SCAN+rVV10 bound molecules more strongly by 0.42 eV on average (44%, in 38 cases), and atoms and radicals by 0.45 eV (12%, in 17). rev-vdW-DF2 did so by 21% and 13%. In 70 random cases, two searches that were at least as thorough as this one differed by over 0.05 eV in five (by up to 1.2 eV, or about 50%), and in a sixth only one of them found a minimum with the molecule whole. So a lower structure is missed in a few per cent or more. In 25 cases, 1.3 to 2 times the area moved the energy by 0.02 eV on average (1%), and 0.19 at most. On ten metallic faces two more held layers moved CO's and O's energies by 0.06 eV on average (2%), and by 0.13 at most.", "notes": ["A ligand has slipped or loosened, so that 9 of the molecule's 10 Co–C bonds are still near a normal length.", "This five-layer slab takes a (1×2) distortion of up to 0.5 Å, which is calculated and not a measured one, and an adsorbate can change it.", "The energies here count from a higher, metastable form."], "doubts": ["Some of these results are doubtful; see the notes after them."], "adsorption_energy_eV": {"r²SCAN+rVV10": -3.1, "rev-vdW-DF2": -2.78, "vdW-DF2": -1.07}, "agreement": "The 3 functionals agree on the sign. They span 2.03 eV, or 65% of r²SCAN+rVV10's value.", "in_r²SCAN+rVV10": {"geometry": {"about": "A bond here is a distance within 0.4 Å of the sum of two covalent radii, or 0.3 Å with H.", "binding": "2 of its C are each bonded to 1 Ni of the surface; 2 of its C are each bonded to 1 Si of the surface; 1 of its O is bonded to 1 Si of the surface. Within the adsorbate 1 Co–C bond opened. Within the slab 8 Ni–Si bonds opened.", "bonds_to_the_surface": {"adsorbate C (which had bonds to 1 Co and 1 O) to surface Ni": {"ang": [1.85, 1.99], "bond_index_ICOBI": [0.53, 0.41]}, "adsorbate C (which had bonds to 1 C, 1 H and 2 Co) to surface Si": {"ang": [1.84], "bond_index_ICOBI": [0.91]}, "adsorbate O (which had bonds to 1 C) to surface Si": {"ang": [1.78], "bond_index_ICOBI": [0.54]}, "adsorbate C (which had bonds to 1 Co and 1 O) to surface Si": {"ang": [2.03], "bond_index_ICOBI": [0.7]}}, "height_of_its_lowest_C_over_the_outermost_Ni_and_Si_ang": 1.46, "its_most_changed_bonds_free_and_adsorbed_ang": {"Co–C": [[1.944, 2.841], [1.94, 2.126], [1.749, 1.892], [1.965, 2.076]], "Co–Co": [[2.445, 2.614]], "C–O": [[1.142, 1.272], [1.144, 1.189], [1.141, 1.183], [1.143, 1.146]]}, "largest_move_in_the_slab_but_for_H_ang": {"Ni": 0.83}, "shortest_distance_to_its_periodic_images_ang": 7.72}, "parts_of_the_energy_eV": {"straining_the_slab": 0.87, "straining_the_adsorbate": 5.35, "joining_the_two_in_those_shapes": -9.32}, "rVV10's_term_within_the_whole_eV": -1.17, "bader_charges_e": {"net_on_the_adsorbate's_atoms": -2.38, "at_its_closest_bonds_before_and_after": {"adsorbate C (which had bonds to 1 C, 1 H and 2 Co)": [-0.32, -0.92], "surface Ni": [-0.53, -0.22], "adsorbate O (which had bonds to 1 C)": [-1.19, -1.42], "adsorbate C (which had bonds to 1 Co and 1 O)": [1.01, 0.46]}}, "dipole_of_the_free_adsorbate_debye": 2.81, "work_function_clean_and_covered_eV": [4.8, 5.02], "d_band_centre_of_the_clean_site_from_the_fermi_level_eV": {"Ni": -1.97}, "other_relaxed_structures": [{"binding": "2 of its C are each bonded to 1 Ni of the surface; 1 of its Co is bonded to 1 Ni and 1 Si of the surface; 1 of its O is bonded to 1 Si of the surface; 2 of its C are each bonded to 1 Si of the surface.", "closest_bonds": ["adsorbate C (which had bonds to 1 Co and 1 O) to surface Ni, 1.83 Å", "adsorbate C (which had bonds to 1 Co and 1 O) to surface Ni, 1.90 Å"], "energy_from_the_same_zero_eV": -2.51}], "structure": {"about": "In Å, from the slab's nearest atom, with z along the outward normal.", "cell_ang": [[15.057, 0.0, 0.0], [-1.294, 15.001, 0.0], [0.0, 0.0, 31.0]], "adsorbate": ["C -6.52 2.71 3.87", "C -5.28 3.56 4.17", "C -5.76 4.99 4.49", "C -4.57 3.00 5.41", "C -4.41 3.53 2.91", "C -4.85 4.16 1.76", "Co -2.88 2.25 2.50", "C -1.72 2.48 3.79", "O -0.94 2.52 4.62", "C -1.79 1.30 1.45", "O -0.74 0.59 1.51", "C -3.85 0.90 3.02", "O -4.38 -0.04 3.41", "Co -2.92 4.86 2.34", "C -3.40 6.66 2.02", "O -3.45 7.59 2.76", "C -2.58 5.30 3.99", "O -2.25 5.62 5.04", "C -1.14 4.89 1.96", "O -0.09 5.17 2.43", "H -7.15 2.65 4.77", "H -6.27 1.69 3.58", "H -7.12 3.15 3.07", "H -6.29 5.44 3.65", "H -6.45 4.95 5.33", "H -4.94 5.65 4.77", "H -4.30 1.95 5.28", "H -3.66 3.55 5.65", "H -5.23 3.07 6.27", "H -5.68 4.88 1.78"], "nearest_atoms_of_the_slab": ["Si 0.00 0.00 0.00", "Si -4.00 3.71 0.19", "Ni -3.01 1.58 0.08", "Ni -1.67 3.88 0.34", "Si -3.93 7.05 0.10", "Ni 0.39 5.42 -0.03", "Ni -7.32 5.55 -0.05", "Si -3.27 -0.73 -0.08", "Si -7.46 3.33 -0.06", "Si 0.58 3.13 0.02", "Si -1.60 2.47 -1.52", "Ni -1.65 0.19 -1.62", "Si -0.59 7.52 -0.02", "Ni -3.87 9.34 -0.07", "Ni 2.22 0.32 -0.10", "Ni -5.72 3.94 -1.54", "Si -1.29 5.45 -1.47", "Ni -5.32 0.21 -0.10", "Ni 0.96 -2.03 -0.14", "Ni 0.56 1.60 -1.63", "Si -5.72 6.19 -1.52", "Ni -6.07 7.87 -0.12", "Ni -3.55 5.34 -1.48", "Ni -2.30 7.65 -1.48", "Ni -10.71 1.72 -0.07", "Si -7.52 -0.10 0.03", "Si 4.12 -3.80 0.03"]}}, "as_the_other_functionals_relaxed_it": {"rev-vdW-DF2": {"lattice_longer_by_percent": 0.9, "binding": "2 of its C are each bonded to 1 Ni of the surface; 2 of its C are each bonded to 1 Si of the surface; 1 of its O is bonded to 1 Si of the surface. Within the adsorbate 1 Co–C bond opened.", "bond_from_its_C_to_Ni_ang": 1.87, "clean_slab's_largest_move_from_r²SCAN+rVV10's_scaled_one_ang": 0.5, "note": "Relaxed again without the adsorbate, its slab ended 0.02 eV below its first form in this functional, and its energies count from that lower one."}, "vdW-DF2": {"lattice_longer_by_percent": 4.0, "binding": "2 of its C are each bonded to 1 Ni of the surface; 2 of its C are each bonded to 1 Si of the surface; 1 of its O is bonded to 1 Si of the surface. Within the adsorbate 1 Co–C bond opened.", "bond_from_its_C_to_Ni_ang": 1.95, "clean_slab's_largest_move_from_r²SCAN+rVV10's_scaled_one_ang": 0.5}}, "orbital_levels_from_the_vacuum_eV": {"about": "An empty level within 1.2 eV of the vacuum is left out.", "r²SCAN+rVV10": {"free_adsorbate": {"highest_filled": -6.08, "lowest_empty": -3.33}}}, "notes_on_the_results": {"doubts": ["In vdW-DF2 an atom of the slab far from the adsorbate moved by 0.2 Å, so that value may depend on the size of the cell, and compare two forms of the slab.", "It counts as whole, but has 1 Co–C bond stretched by over 18%, and so has gone part of the way to a reaction."]}, "runs_below": "They are those on the slab with its adsorbate, and any that ran out of memory. The references' had like inputs, and are left out with their warnings. The first steps were stopped after six on purpose, which the DFT code can call a failure.", "run_times": ["relaxations with a learned potential, and not DFT (190 atoms): 70 s on one shared H100.", "search for poses with the learned potential PET-MAD-S 1.6.0 and D3, 2 runs (190 atoms): 3,135 to 3,393 s each on 16 vCPUs (AMD EPYC, Intel Xeon).", "r²SCAN+rVV10 first steps from several poses in the DFT code, 4 runs (190 atoms): 1,421 to 3,284 s each on 16 vCPUs (AMD EPYC, Intel Xeon).", "r²SCAN+rVV10 relaxation, 2 runs (190 atoms): 895 to 1,252 s each on 16 vCPUs (Intel Xeon).", "r²SCAN+rVV10 single point (190 atoms): 5,290 s on 32 vCPUs (Intel Xeon).", "r²SCAN+rVV10 single point (190 atoms): 1,442 s on 16 vCPUs (Intel Xeon).", "rev-vdW-DF2 relaxation (190 atoms): 885 s on 16 vCPUs (Intel Xeon).", "rev-vdW-DF2 single point (190 atoms): 124 s on 16 vCPUs (AMD EPYC).", "vdW-DF2 relaxation (190 atoms): 704 s on 16 vCPUs (AMD EPYC).", "vdW-DF2 single point (190 atoms): 249 s on 16 vCPUs (Intel Xeon)."]}